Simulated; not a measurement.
{"formula": "Ca2Ta2VO8", "space_group": "C2/c", "property": "electric field gradients and quadrupole couplings", "method": {"name": "r²SCAN+U (U = 1 eV on V)", "program": "dft", "known_error": "In our tests on 74 crystals, none a known magnet or with a U, 83 quadrupole couplings lay typically 10% from the measured ones, but small ones can be far off, and in four salts with nearly degenerate d orbitals Fe's Mössbauer splittings were mostly 1.6 to 3 times too large."}, "notes": ["The gradients are for atoms at rest. Vzz is the tensor's principal value of largest size. A coupling is the size of eQVzz/h, for the isotope's tabulated quadrupole moment Q (Stone, IAEA, INDC(NDS)-0833, 2021). A site's number counts its element's sites in the structure's order.", "Spin–orbit coupling is left out, which can move the gradients at and beside Ta. In our tests it moved some heavy elements' by next to nothing, and Bi's in Bi₂Se₃ by over half.", "The gradients are those of the magnetic state, whose order, uneven filling of the orbitals or slight distortion can give a site a gradient or an asymmetry that the structure's symmetry forbids. Where it makes a site's atoms differ, the largest is given. An NQR line leaves out the hyperfine field of that order, which would split it.", "The remaining notes are on the crystal's structure and ground state.", "In our tests on oxides, the gap in r²SCAN with a U missed measured ones by 0.5 eV on average, and was about as often too wide as too narrow.", "r²SCAN+U can choose the wrong magnetic order, or give one to a crystal that really has none."], "caution": "The crystal's structure or ground state is in some doubt; see the notes after the results.", "values": {"sites": {"Ca": {"Vzz_1e21_V_per_m2": 4.39, "asymmetry": 0.74, "isotope": "43Ca", "quadrupole_coupling_size_MHz": 4.33, "highest_NQR_line_MHz": 0.873}, "Ta": {"Vzz_1e21_V_per_m2": 6.53, "asymmetry": 0.64, "isotope": "181Ta", "quadrupole_coupling_size_MHz": 500, "highest_NQR_line_MHz": 103}, "V": {"Vzz_1e21_V_per_m2": -1.82, "asymmetry": 0.58, "Vzz_axis": "towards a neighbouring O", "isotope": "51V", "quadrupole_coupling_size_MHz": 2.29, "highest_NQR_line_MHz": 0.474}, "O1": {"Vzz_1e21_V_per_m2": -1.72, "asymmetry": 0.61, "isotope": "17O", "quadrupole_coupling_size_MHz": 1.06, "highest_NQR_line_MHz": 0.3}, "O2": {"Vzz_1e21_V_per_m2": -2.04, "asymmetry": 0.64, "isotope": "17O", "quadrupole_coupling_size_MHz": 1.26, "highest_NQR_line_MHz": 0.354}, "O3": {"Vzz_1e21_V_per_m2": -2.82, "asymmetry": 0.4, "isotope": "17O", "quadrupole_coupling_size_MHz": 1.75, "highest_NQR_line_MHz": 0.509}, "O4": {"Vzz_1e21_V_per_m2": -1.7, "asymmetry": 0.7, "isotope": "17O", "quadrupole_coupling_size_MHz": 1.05, "highest_NQR_line_MHz": 0.292}}}, "structure": {"cell": {"a": 18.749, "b": 6.277, "c": 5.441, "beta": 90.88}, "sites": [["Ca", "8f", 0.2079, 0.1807, 0.2454], ["Ta", "8f", 0.1114, 0.3504, 0.7615], ["V", "4e", 0, 0.1267, 0.25], ["O", "8f", 0.0575, 0.1473, 0.5918], ["O", "8f", 0.0694, 0.3732, 0.0968], ["O", "8f", 0.1816, 0.4419, 0.5047], ["O", "8f", 0.1845, 0.1514, 0.8457]], "relaxed_in": "r²SCAN+U (U = 1 eV on V)", "starting_structure": "a calculated one from the Materials Project"}, "ground_state": {"method": "r²SCAN+U", "program": "dft", "energy_above_hull_meV_per_atom": 95, "magnetic_order": "antiferromagnetic"}, "notes_on_the_results": {"notes": ["By Löwdin's projections, V's d orbitals hold 3.51 electrons, and dxy + dx²−y² − (dxz + dyz)/2 − dz² is −0.02, with z along the axis of Vzz. These counts move charge from anions to cations, so they compare only between sites with like neighbours, and to about 0.03 electron. A positive imbalance makes Vzz more positive, but uneven p orbitals, which aren't counted, often outweigh it.", "The remaining notes are on the crystal's structure and ground state.", "The lowest calculated mixture of competing phases rests on the fitted energy of V, with which that metal's compounds are usually off by 0.1 eV for each of its atoms, and seldom by over 0.3. Alloys and other metal-rich compounds of V are left out in r²SCAN+U, and one of them might lower the mixture."]}, "run_times": {"this_property": ["r²SCAN+U single point with electric field gradients (26 atoms, 120 k-points, spin-polarised): 62 s on 16 vCPUs (AMD EPYC).", "r²SCAN+U single point (26 atoms, 120 k-points, spin-polarised): 68 s on 16 vCPUs (AMD EPYC).", "Together these used 35 vCPU-minutes."]}}